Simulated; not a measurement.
{"formula": "Sr2ZnSbP", "space_group": "P2_1/m", "property": "point defect", "of": {"defect": "C on Sb's site"}, "method": {"name": "r²SCAN+rVV10 supercell at one k-point, searched from several starting structures in PBEsol, corrected for its size, and set against HSE06's band edges", "program": "VASP 6.6.1, with our DFT code for the band edges and the permittivity, and pydefect 0.10.1 for the correction", "known_error": "Twenty-four acceptors' levels were 0.26 eV from measured ones on average, and mostly too deep; formation energies were 0.5 eV off for Schottky and Frenkel pairs, nearly all in halides, and a like calculation of neutral oxygen vacancies was 0.8 eV off."}, "notes": ["Charges from +1 to −1 were calculated, in a supercell of 50 atoms whose images lie 11.1 Å apart. There, at one mean-value k-point, away from Γ, VASP relaxed nine defect structures with PBEsol, and then, with r²SCAN+rVV10, the best at each charge that the defect held. A relaxation stops, often at its first step in the second functional, once it is predicted to gain under 4 meV more in the first or 8 meV in the second, and that gain is counted. One that runs out of steps may have up to 50 meV left. The size correction (after Kumagai and Oba) uses a static permittivity of 12.8 to 18.1 by axis.", "Only the nearest neighbours are listed, so longer bonds may be left out.", "The remaining notes are on the crystal's structure and ground state.", "Without spin–orbit coupling, a narrow gap in r²SCAN+rVV10 of a compound of Sb, Te, Hg or Tl can be too wide as well as too narrow."], "caution": "Some of these results are doubtful; see the notes after them.", "values": {"host_band_gap_eV": 0.99, "stable_charges": [0, -1], "transition_levels": [{"charges": "0/-1", "above_valence_band_eV": 0.01, "below_conduction_band_eV": 0.98, "kind": "shallow acceptor"}], "formation_energy_with_fermi_level_at_valence_band_top_eV": {"0": 3.84, "-1": 3.85}, "formation_energy_with_fermi_level_in_mid_gap_eV": 3.35, "growth_for_these_energies": {"favours_the_defect": "most", "chemical_potentials_from_elements_at_0_K_eV": {"C": 0.0, "Sb": -1.09}, "in_equilibrium_with": ["the phases into which the crystal would decompose, in its place", "elemental C", "solid Sr₂ZnSb₂ (structure by analogy)", "solid Sr₄Sb₃ from OQMD", "solid Sr₄Zn₅₁ from the Materials Project"]}}, "structure": {"cell": {"a": 7.528, "b": 4.423, "c": 9.309, "beta": 106.76}, "sites": [["Sr", "2e", 0.1894, 0.25, 0.3951], ["Sr", "2e", 0.2263, 0.25, 0.9698], ["Zn", "2e", 0.5143, 0.25, 0.7379], ["Sb", "2e", 0.6901, 0.25, 0.3018], ["P", "2e", 0.8259, 0.25, 0.8234]], "relaxed_in": "r²SCAN+rVV10", "starting_structure": "a calculated one from the Alexandria database"}, "ground_state": {"method": "r²SCAN+rVV10", "program": "our DFT code", "energy_above_hull_meV_per_atom": 9, "magnetic_order": "none"}, "notes_on_the_results": {"notes": ["Aligned by the mean electrostatic potential, HSE06's valence-band top lies 0.22 eV below r²SCAN+rVV10's, and its conduction-band bottom 0.13 eV above r²SCAN+rVV10's, whose gap is 0.65 eV with the supercell's settings. These values leave out spin–orbit coupling, which narrows the ground state's gap by 0.03 eV. Unless it is said below, a deep level stays put while those edges move, so its depth changes by that edge's shift.", "The level (0/−1) is shallow: no deeper state of its hole was found by a search that began in PBEsol, and a hydrogen-like model with a calculated band mass of 0.23 free-electron masses binds it by roughly 0.013 eV.", "At a charge of −1, it has 2 Zn at 1.98 Å and 3 Sr at 2.92 to 2.98 Å, where Sb had 2 Zn at 2.66 Å and 5 Sr at 3.49 to 3.61 Å (of which 2 Sr are now 3.98 Å away), and lies 0.5 Å off the site, and 2 Zn atoms have moved 0.9 Å towards the defect's site.", "These energies put the crystal 9 meV per atom above its competing phases of other formulas, which is within the functional's error, so it is taken as level with them, which narrows the chemical potentials' range or fixes them.", "With the Fermi level at the valence-band top, the formation energy is 4.67 eV at a charge of +1. By these runs that charge is never stable, and in a larger cell the defect may not keep it."]}, "run_times": {"this_property": ["Our DFT code, r²SCAN single point, 2 runs (10 atoms): 16 s (36 k-points) and 20 s (140 k-points) on 4 vCPUs (AMD EPYC).", "Our DFT code, r²SCAN single point with band energies (10 atoms, 72 k-points, bands at 134 k-points): 14 s on 16 vCPUs (AMD EPYC).", "Our DFT code, r²SCAN single point with band energies, 2 runs (10 atoms, 72 k-points): 12 s (bands at 16 k-points) and 14 s (bands at 15 k-points) on 4 vCPUs (AMD EPYC).", "Our DFT code, HSE06 single point with band energies (10 atoms, 48 k-points, bands at 1 k-point): 1.7 min on 16 vCPUs (Intel Xeon).", "Our DFT code, r²SCAN single point with band energies (10 atoms, 72 k-points, bands at 4 k-points): 16 s on 4 vCPUs (Intel Xeon).", "Our DFT code, r²SCAN DFPT Γ-point phonons, permittivity and Born charges with their ground state (10 atoms, 72 k-points, 216-point k-mesh for the density and further k-points of its own for the field's response): 2.6 min on 16 vCPUs (Intel Xeon).", "pydefect, finite-size charge corrections, 12 runs: 2 to 4 s each on 4 vCPUs (AMD EPYC), summing to 30 s.", "Its runs, timed or not, include those on the perfect crystal, and any on an element, but not those behind its hull of competing phases."]}}